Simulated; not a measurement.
{"formula": "Li7NbO6", "space_group": "R3", "property": "point defect", "of": {"defect": "Li on Nb's site"}, "method": {"name": "r²SCAN supercell at one k-point, searched from several starting structures in PBEsol, corrected for its size, and set against HSE06's band edges", "program": "VASP 6.6.1, with our DFT code for the band edges and the permittivity, and pydefect 0.10.1 for the correction"}, "notes": ["Charges from +4 to −4 were calculated, in a supercell of 84 atoms whose images lie 9.7 Å apart. There, at one mean-value k-point, away from Γ, VASP relaxed 39 defect structures with PBEsol, and then, with r²SCAN, the best at each charge that the defect held. A relaxation stops, often at its first step in the second functional, once it is predicted to gain under 4 meV more in the first or 8 meV in the second, and that gain is counted. One that runs out of steps may have up to 50 meV left. The size correction (after Kumagai and Oba) uses a static permittivity of 12.5 to 15.8 by axis.", "Each charge's spin was chosen at a k-point that splits degenerate levels, and in PBEsol unless another came close there, so a higher one may be the true one. This Li has no valence electron left to give once the defect's charge is −4, so at 0 the further holes are on the host's atoms. Only the nearest neighbours are listed, so longer bonds may be left out.", "The remaining notes are on the crystal's structure and ground state.", "In a wide-gap oxide of Ti, V, Nb, Ta, Mo or W, the gap in r²SCAN is typically 0 to 15% below the measured edge of absorption, by our tests."], "caution": "Some of these results are doubtful; see the notes after them.", "structure": {"cell": {"a": 5.516, "c": 14.576}, "sites": [["Li", "3a", 0, 0, 0], ["Li", "9b", 0.0065, 0.3886, 0.4619], ["Li", "9b", 0.0151, 0.7278, 0.5645], ["Nb", "3a", 0, 0, 0.3477], ["O", "9b", 0.0486, 0.6771, 0.095], ["O", "9b", 0.0549, 0.3531, 0.932]], "relaxed_in": "r²SCAN", "starting_structure": "a calculated one from the Materials Project"}, "values": {"stable_charges": null, "transition_levels": null}, "ground_state": {"method": "r²SCAN", "program": "our DFT code", "energy_above_hull_meV_per_atom": 39, "magnetic_order": "none"}, "notes_on_the_results": {"notes": ["The perfect crystal gains by a distortion that a defect or a carrier set off in another calculation, so it is probably unstable at 0 K, and these numbers are for the undistorted form.", "The band edges are HSE06's, by our DFT code, 5.4 eV apart. Aligned by the mean electrostatic potential, HSE06's valence-band top lies 0.77 eV below r²SCAN's, and its conduction-band bottom 0.41 eV above r²SCAN's, whose gap is 4.19 eV with the supercell's settings. Unless it is said below, a deep level stays put while those edges move, so its depth changes by that edge's shift.", "The defect's levels aren't settled, since at a charge of +4 the whole cell rearranged. Started from the same rearrangement, the perfect supercell gains nothing that matters in PBEsol, so the rearrangement is the defect's own, and reaches too far for this cell.", "The study goes on without counting those runs of the defect, so none of the numbers below is settled. As the Fermi level rises through the gap, the defect's charge goes from +1 to 0, then −1, then −3, then −4. (+1/0) lies 1.05 eV above the valence-band top and 4.31 eV below the conduction-band bottom. (0/−1) lies 1.58 eV above the valence-band top and 3.78 eV below the conduction-band bottom. (−1/−3) isn't settled: it comes out 2.08 eV above the valence-band top and 3.29 eV below the conduction-band bottom, but would move towards the trapped hole's level by as much as that one is too deep, divided by its change of charge. The crossing (−1/−4) doesn't depend on that, and lies 2.57 eV above the valence-band top. (−3/−4) lies 3.57 eV above the valence-band top and 1.79 eV below the conduction-band bottom: its hole traps itself on a pair of O that were 2.73 Å apart. That comes from the closed shell's own orbital, counted from the band edge, which avoids the self-interaction that spreads such a carrier. This level moves with that edge, so HSE06's shift is no part of its depth.", "At a charge of −4, it has 6 O at 1.96 to 2.36 Å and 6 Li at 2.11 to 2.23 Å, where Nb had 6 O at 1.98 to 2.03 Å, and 6 Li atoms have moved 0.8 to 0.9 Å off their sites. At a charge of −1, with three unpaired electrons and 89% of the atoms' spin on six O, it has 6 O at 1.98 to 2.11 Å and 6 Li at 2.27 to 2.31 Å, where Nb had 6 O at 1.98 to 2.03 Å, and 6 Li atoms have moved 0.7 to 0.8 Å off their sites. At a charge of 0, it has 6 O at 1.89 to 2.28 Å and 3 Li at 2.21 to 2.27 Å, where Nb had 6 O at 1.98 to 2.03 Å, and lies 0.5 Å off the site, and one O atom has moved 1.7 Å off its site, and two O have formed a bond of 1.45 Å. At a charge of +1, with one unpaired electron and 77% of the atoms' spin on four O, it has 6 O at 1.87 to 2.15 Å and 1 Li at 2.26 Å, where Nb had 6 O at 1.98 to 2.03 Å, and lies 0.3 Å off the site, and one O atom has moved 1.5 Å off its site, and two O have formed a bond of 1.43 Å. At a charge of −3 the defect has the trapped hole. It is shared by two O, which close from 2.73 to 2.43 Å and hold 43% of its orbital each.", "Formation energy, not settled: 1.25 eV with the Fermi level in mid-gap (2.50 eV at the valence-band top and −8.59 eV at the conduction-band bottom), under the conditions of growth that favour the defect most, with chemical potentials, counted from the elements at 0 K, of −2.42 eV for Li and −9.48 eV for Nb, in equilibrium with O₂ gas at 1000 K and 1 bar, solid Li₂O from the Materials Project and solid Li₈Nb₂O₉ from the Materials Project. Under the conditions that favour it least, it costs 7.34 eV more. Where the energy is below zero, the defect would form until it had moved the Fermi level. These energies put the crystal 39 meV per atom above its competing phases of other formulas, so it is taken as level with them, which narrows the chemical potentials' range or fixes them.", "At a charge of −1 the defect can capture an electron from the conduction-band bottom, which frees 3.26 eV. Its luminescence isn't settled, since its levels aren't, so these numbers are only for information. The atoms then move, by 1.5 amu^½ Å in mass-weighted distance, and give 0.90 eV to phonons, so the emission peaks at 2.36 eV. Of that relaxation, 0.40 eV is the correction for the cell's size, mostly for the ions' polarisation beyond it. The motion and its forces are only those within the cell. By the forces that set off that motion, the phonons' mean energy is 65 meV, and so the Huang–Rhys factor is 14. That makes the band 0.57 eV wide at half its height in the cold, and 0.62 eV at 300 K. The two states' parabolas cross 1.5 eV up, which is the classical barrier to capture without light. Any error in HSE06's gap passes into these energies. This capture is at the level (−1/−2), 2.10 eV above the valence-band top and 3.26 eV below the conduction-band bottom. That isn't among the levels above, since the state at a charge of −2 misses being stable by 0.03 eV where it comes nearest. In that state, with two unpaired electrons and 79% of the atoms' spin on four O, it has 6 O at 2.00 to 2.17 Å and 6 Li at 2.15 to 2.31 Å, where Nb had 6 O at 1.98 to 2.03 Å, and 6 Li atoms have moved 0.7 to 0.9 Å off their sites.", "At a charge of +4 at least one starting structure didn't settle, or rearranged the whole cell, and is left out.", "These further numbers aren't settled. A state at a charge of +4 isn't counted, since the whole cell rearranged. If it is counted, then by r²SCAN's own states, at +4, +3, +2, +1, 0, −1, −2, −3 and −4, without the trapped one, (+4/+1) lies 0.94 eV above the valence-band top."], "on_the_method": {"known_error": "This sort of defect wasn't checked systematically, but donors' levels deeper than 0.1 eV were 0.4 eV from measured ones on average, and anion vacancies' 0.6 eV; formation energies were 0.5 eV off for Schottky and Frenkel pairs, nearly all in halides, and a like calculation of neutral oxygen vacancies was 0.8 eV off."}}, "run_times": {"this_property": ["Our DFT code, r²SCAN single point (14 atoms, 4×4×4 k-mesh): 5 s on 4 vCPUs (Intel Xeon Platinum 8124M).", "Our DFT code, HSE06 single point with band energies (14 atoms, 50 k-points, bands at 4 k-points): 50 s on 16 vCPUs (Intel Xeon).", "Our DFT code, r²SCAN single point with band energies (14 atoms, 196 k-points, bands at 4 k-points): 6 s on 4 vCPUs (AMD EPYC 9R45).", "Our DFT code, r²SCAN DFPT Γ-point phonons, permittivity and Born charges with their ground state (14 atoms, 4×4×4 k-mesh, further k-points of its own for the field's response): 20 s on 16 vCPUs (AMD EPYC).", "pydefect, finite-size charge corrections, 54 runs: 2 to 3 s each on 4 vCPUs, summing to 2.0 min.", "Its runs, timed or not, include those on the perfect crystal, and any on an element, but not those behind its hull of competing phases."]}}